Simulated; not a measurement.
{"formula": "Ge3N4", "space_group": "I-43d", "property": "effective masses", "method": {"name": "r²SCAN without spin–orbit coupling or phonons, as the bare bands' conductivity masses, averaged over each edge's carriers at 300 K", "program": "The DFT code and BoltzTraP2 26.3.1", "known_error": "In our tests against HSE06 with spin–orbit coupling, r²SCAN's mean masses were 8% off for the electrons of 12 semiconductors and 13% off for the holes of nine, which were mostly too light."}, "notes": ["The distance to the next band is the least at one k-point, among the states within 0.1 eV of the edge.", "Coordinates of k are in the reciprocal axes of the conventional cell.", "The remaining notes are on the crystal's structure and ground state.", "A real form can lie above another if it is made at high pressure or temperature. DFT can also misrank two forms, as r²SCAN puts rutile above anatase, and hcp Co above bcc.", "The gap in r²SCAN is typically 20 to 30% too narrow, by our tests."], "caution": "The crystal's structure or ground state is in some doubt; see the notes after the results.", "values": {"electron_mass_mₑ": 0.23, "electron_density_of_states_mass_mₑ": 0.23, "effective_density_of_conduction_states_at_300_K_per_cm3": 2.7e+18, "conduction_bottom_at": "Γ", "distance_to_the_next_conduction_band_eV": 1.19, "hole_mass_mₑ": 1.9, "hole_density_of_states_mass_mₑ": 23, "effective_density_of_valence_states_at_300_K_per_cm3": 2.8e+21, "valence_top_at": "near k = (0.65, 0.34, 0.31)", "distance_to_the_next_valence_band_eV": 0.0}, "structure": {"cell": {"a": 6.806}, "sites": [["Ge", "12a", 0.375, 0, 0.25], ["N", "16c", 0.2227, 0.2227, 0.2227]], "relaxed_in": "r²SCAN", "starting_structure": "a calculated one from the Alexandria database"}, "ground_state": {"method": "r²SCAN", "program": "dft", "energy_above_hull_meV_per_atom": 58, "magnetic_order": "none"}, "notes_on_the_results": {"notes": ["The valence band comes within 0.02 eV of its top at a point near k = (0.43, 0.43, 0) too.", "The remaining notes are on the crystal's structure and ground state.", "The crystal lies 58 meV per atom above another structure of this formula, one from the Materials Project in space group P31c."]}, "run_times": {"this_property": ["r²SCAN single point with band energies, 2 runs (14 atoms, 4×4×4 k-mesh): 6 s (bands at 1 k-point) and 15 s (bands at 20 k-points) on 4 vCPUs (AMD EPYC).", "r²SCAN single point with band energies, 5 runs (14 atoms, 4×4×4 k-mesh): from 12 s to 22 s (both of those: bands at 320 k-points) on 16 vCPUs (AMD EPYC), summing to 77 s.", "BoltzTraP2, band interpolation and Boltzmann transport (14 atoms, 5 bands, 600 irreducible k-points): 19 s on 4 vCPUs (AMD EPYC).", "Together these used 23 vCPU-minutes."]}}